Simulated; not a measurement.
{"formula": "La3Au3Sb4", "space_group": "I-43d", "property": "surface energy and band edges", "of": {"face": "(1 1 0)", "terminations": ["2 Sb, with LaAu at 0.90 Å beneath it as cut", "LaAu, with Sb at 0.32 Å beneath it as cut"]}, "method": {"name": "r²SCAN+rVV10 on a slab, with HSE06 for the band edges that are marked so", "program": "dft", "known_error": "We haven't tested such a face's values against measurement."}, "notes": ["The surface stress is rough: in our test on one face of a metal, it went from 0.8 to 1.9 N/m with the mesh and the thickness.", "The cut breaks 16.4 La–Sb (3.50 to 3.53 Å), 6.9 Au–Sb (2.84 Å) and 5.5 La–Au (3.11 Å) bonds per nm², for the two new faces together.", "The slab's two sides differ, so its energy and stress are their means, and any pair of numbers is in the order of the terminations.", "The slab is bare and stoichiometric. A learned potential (PET-OMat) chose its cut and starting positions, from which r²SCAN+rVV10 relaxed it, with its middle held. A reconstruction may have been missed.", "The remaining notes are on the crystal's structure and ground state.", "Without spin–orbit coupling, a narrow gap in r²SCAN+rVV10 of a compound of Sb, Te, Hg or Tl can be too wide as well as too narrow.", "With spin–orbit coupling a gap in r²SCAN+rVV10 is usually too narrow, so it needn't be nearer the real one than the gap without."], "caution": "Some of these results are doubtful; see the notes after them.", "structure": {"cell": {"a": 10.158}, "sites": [["La", "12a", 0.375, 0, 0.25], ["Au", "12b", 0.875, 0, 0.25], ["Sb", "16c", 0.0846, 0.0846, 0.0846]], "relaxed_in": "r²SCAN+rVV10", "starting_structure": "a calculated one from the Materials Project", "slab": {"atoms": 60, "thickness_A": 21.5, "surface_cell": {"a": 8.8, "b": 8.8, "gamma": 109.5}}}, "values": {"mean_surface_energy_J_per_m2": 1.19, "ionisation_energy_eV": null, "electron_affinity_eV": null, "mean_tensile_surface_stress_averaged_over_directions_N_per_m": 1.2, "outer_atoms_move_out_from_slab_middle_A": [{"Sb": 0.24}, {"La": -0.33, "Au": 0.5}]}, "ground_state": {"method": "r²SCAN+rVV10", "program": "dft", "energy_above_hull_meV_per_atom": 0, "magnetic_order": "none"}, "notes_on_the_results": {"notes": ["Once relaxed, the slab seems to have an electric field inside, which tilts its levels from one face to the other. So its levels are unreliable, and aren't given as values.", "Relaxing forms new Sb–Sb bonds of 2.88 Å.", "It moves Sb atoms by up to 1.4 Å, so the values are of a face that has rearranged, and may no longer end as it was cut.", "The slab has no gap, because its faces have states of their own or charge passes between them. Moments or a larger reconstruction could open a gap and lower the energy.", "The values leave out spin–orbit coupling, which takes the crystal's gap from 0.75 to 0.64 eV, and can move both band edges.", "Another cut of this face gives 1.15 J/m².", "The remaining notes are on the crystal's structure and ground state.", "The ground state's band edges weren't searched for again with spin–orbit coupling, so its gap with that may be too wide."]}, "run_times": {"this_property": ["The learned potential PET-OMat, first guess at the structure, which DFT may not use (20 atoms): 6 s on 4 vCPUs (AMD EPYC).", "The learned potential PET-OMat, screening and relaxations of candidate slabs, 3 runs (at most 128 atoms): from 76 s (1 face) to 4.5 min (7 faces) on 16 vCPUs (AMD EPYC), summing to 7.6 min.", "r²SCAN+rVV10 single point, 24 runs: from 21 s (40 atoms, 4 k-points, cell with vacuum) to 6.8 min (100 atoms, 28 k-points, cell with vacuum) on 16 vCPUs (AMD EPYC), summing to 69 min.", "r²SCAN+rVV10 single point, 2 runs (20 atoms): 59 s (63 k-points) and 75 s (80 k-points) on 4 vCPUs (AMD EPYC).", "r²SCAN+rVV10 relaxation in a fixed cell, 11 runs (cell with vacuum): from 82 s (60 atoms, 6 k-points, 6 steps) to 9.8 min (100 atoms, 15 k-points, 6 steps) on 16 vCPUs (AMD EPYC), summing to 39 min.", "HSE06 single point with band energies (20 atoms, 3×3×3 k-mesh, bands at 3 k-points): 70 s on 16 vCPUs (AMD EPYC).", "r²SCAN+rVV10 single point with band energies, 2 runs (20 atoms, bands at 1 k-point): 19 s (3×3×3 k-mesh) and 23 s (32 k-points) on 4 vCPUs (AMD EPYC).", "r²SCAN+rVV10 single point with band energies (60 atoms, 16 k-points, bands at 20 k-points, cell with vacuum): 4.4 min on 16 vCPUs (AMD EPYC).", "HSE06 single point, 4 runs (cell with vacuum): from 95 s (40 atoms, 4 k-points) to 13 min (60 atoms, 6 k-points) on 16 vCPUs (AMD EPYC), summing to 24 min.", "Together these used 39 vCPU-hours.", "These runs were for 6 cuts of its faces together."]}}